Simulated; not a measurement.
{"formula": "C8H4N8", "space_group": "P2_1", "property": "orbital make-up of the electronic states", "method": {"name": "r²SCAN+rVV10, with Löwdin's projections of the states", "program": "our DFT code", "known_error": "In our tests on 61 crystals, our DFT code and VASP agreed within 0.05 eV on a centre and 1 point on a share nine times in ten, but another choice of orbitals often changes a share by 10 to 60% of itself, and typically moves a centre by 0.1 eV, or by 0.3 for an early metal's d and 0.7 for a metal's p."}, "notes": ["Our DFT code projects the states on free atoms' orbitals, made orthogonal by Löwdin's method, and our own script averages over energy, so counts and shares are approximate.", "A shell's centre is the mean energy of the middle 80% of its filled states, over all its element's atoms, and its marks are the means around their 10% and 90% points. Its count includes its share of the bonds, so a formally empty shell has one too.", "What a shell has below the lowest energy that is counted, as in the 2s bands of N, O and F, is left out, so its count can be short.", "Energies are from the valence-band top, and states are counted down to −12 eV. A shell may have gaps between its marks, so its centre is a mean and needn't be a level. Weight in a distant band can pull a mark far out, and the centre too.", "The shares of the highest filled and the lowest empty state are means over any states that are degenerate with them. Those within 0.3 eV can differ, since a flatter band nearby can outweigh that state.", "The rest of the states lies in shells that aren't named, such as most elements' outer s, or in no orbital, as between the atoms.", "The remaining notes are on the crystal's structure and ground state.", "In a crystal of molecules, the gap in r²SCAN+rVV10 was typically 35 to 45% narrower than by G₀W₀ in our tests."], "structure": {"cell": {"a": 7.46, "b": 5.052, "c": 11.738, "beta": 104.55}, "sites": [["C", "2a", 0.0247, -0.0008, 0.2511], ["C", "2a", 0.0308, 0.8589, 0.6281], ["C", "2a", 0.0366, 0.3047, 0.8407], ["C", "2a", 0.097, 0.6803, 0.7181], ["C", "2a", 0.1565, 0.3576, 0.4334], ["C", "2a", 0.2135, 1, 0.313], ["C", "2a", 0.2786, 0.1792, 0.4046], ["C", "2a", 0.3262, 0.8048, 0.2776], ["H", "2a", 0.1259, 0.9998, 0.6054], ["H", "2a", 0.2064, 0.494, 0.5057], ["H", "2a", 0.2422, 0.6803, 0.764], ["H", "2a", 0.4229, 0.1756, 0.4527], ["N", "2a", 0.068, 0.6249, 0.1277], ["N", "2a", 0.2236, 0.311, 0.8966], ["N", "2a", 0.2452, 0.6339, 0.1907], ["N", "2a", 0.2859, 0.1187, 0.9591], ["N", "2a", 0.3638, 0.9572, 0.0167], ["N", "2a", 0.373, 0.463, 0.1732], ["N", "2a", 0.4739, 0.0304, 0.7519], ["N", "2a", 0.5037, 0.7403, 0.314]], "relaxed_in": "r²SCAN+rVV10", "starting_structure": "a measured one from the Crystallography Open Database"}, "values": {"filled_shells": {"C 2p": {"electrons_per_atom": 2.7, "centre_eV": -4.96, "lower_mark_eV": -10.0, "upper_mark_eV": -1.0}, "H 1s": {"electrons_per_atom": 0.7, "centre_eV": -5.46, "lower_mark_eV": -9.6, "upper_mark_eV": -3.0}, "N 2p": {"electrons_per_atom": 3.1, "centre_eV": -4.53, "lower_mark_eV": -9.5, "upper_mark_eV": -0.8}}, "shares_within_0.3_eV_of_the_valence_band_top_percent": {"N 2p": 65, "C 2p": 33, "the rest": 1}, "shares_within_0.3_eV_of_the_conduction_band_bottom_percent": {"C 2p": 57, "N 2p": 39, "the rest": 3}, "shares_of_the_highest_filled_state_percent": {"N 2p": 66, "C 2p": 33, "the rest": 1}, "shares_of_the_lowest_empty_state_percent": {"C 2p": 60, "N 2p": 37, "the rest": 3}}, "ground_state": {"method": "r²SCAN+rVV10", "program": "our DFT code", "energy_above_hull_meV_per_atom": 402, "magnetic_order": "none"}, "run_times": {"this_property": ["Our DFT code, r²SCAN+rVV10 single point with density of states (40 atoms, 60 k-points, 440-point k-mesh for the density of states): 96 s on 16 vCPUs (AMD EPYC)."]}}